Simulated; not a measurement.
{"formula": "LiAlSi2O6", "space_group": "C2/c", "property": "the elastic constants, and the bulk, shear and Young's moduli", "method": {"name": "small strains, starting from the crystal as relaxed in vdW-DF-cx", "program": "VASP 6.6.1", "run_in": "vdW-DF-cx", "as_run": ["VASP strained the relaxed crystal, in vdW-DF-cx."], "in_general": "The cell is strained slightly along each independent direction, its atoms are relaxed, and the elastic constants are read from the stresses, in the ground state's own method and magnetic order. The moduli are Hill's means for a dense polycrystal at 0 K. They say how a perfect crystal gives at first, and nothing of when it yields or breaks. Our DFT code, VASP or ABINIT gives the forces and stresses, and our own scripts fit the constants to them. Outside our DFT code they also relax the atoms, and they correct VASP's stress for its cutoff."}, "notes": ["VASP strained the relaxed crystal, in vdW-DF-cx."], "structure": {"cell": {"a": 9.531, "b": 8.406, "c": 5.242, "beta": 110.23}, "sites": [["Li", "4e", 0, 0.223, 0.25], ["Al", "4e", 0, 0.5919, 0.25], ["Si", "8f", 0.2069, 0.0942, 0.7438], ["O", "8f", 0.1084, 0.4164, 0.1417], ["O", "8f", 0.1366, 0.2693, 0.7014], ["O", "8f", 0.1428, 0.0163, 0.4372]], "relaxed_in": "vdW-DF-cx", "starting_structure": "a measured one from the Crystallography Open Database"}, "values": {"bulk_modulus_in_GPa": 139, "shear_modulus_in_GPa": 80, "Young's_modulus_in_GPa": 202}, "notes_on_the_results": {"notes": ["Elastic constants in GPa (atoms relaxed under strains of about 1%, x along a and y in the plane of a and b): C₁₁ = 215, C₁₂ = 92.0, C₁₃ = 98.3, C₂₂ = 219, C₂₃ = 88.1, C₃₃ = 271, C₄₄ = 95.0, C₅₅ = 95.2, C₆₆ = 81.9, C₁₅ = 30.6, C₂₅ = 2.4, C₃₅ = −11.9, C₄₆ = 0.9.", "A polycrystal, by Hill's mean: bulk modulus 139 GPa, shear modulus 80.5 GPa, Young's modulus 202 GPa, Poisson's ratio 0.26."]}, "run_times": {"this_calculation": ["The learned potential PET-OMat, finite-difference Hessian to precondition DFT's relaxation, 9 runs (20 atoms): 8 to 11 s each on 4 vCPUs (AMD EPYC), summing to 86 s.", "VASP, vdW-DF-cx relaxation in a fixed cell for the elastic constants, 9 runs (20 atoms, 96 k-points): from 98 s to 9.3 min (both of those: 3 steps) on 32 vCPUs, summing to 35 min.", "Together these used 19 vCPU-hours."]}}